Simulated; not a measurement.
{"formula": "K2SrCdBi2", "space_group": "Pmc2_1", "property": "orbital make-up of the electronic states", "method": {"name": "r²SCAN+rVV10, with Löwdin's projections of the states", "program": "our DFT code", "known_error": "In our tests on 61 crystals, our DFT code and VASP agreed within 0.05 eV on a centre and 1 point on a share nine times in ten, but another choice of orbitals often changes a share by 10 to 60% of itself, and typically moves a centre by 0.1 eV, or by 0.3 for an early metal's d and 0.7 for a metal's p."}, "notes": ["Our DFT code projects the states on free atoms' orbitals, made orthogonal by Löwdin's method, and our own script averages over energy, so counts and shares are approximate.", "A shell's centre is the mean energy of the middle 80% of its filled states, over all its element's atoms, and its marks are the means around their 10% and 90% points. Its count includes its share of the bonds, so a formally empty shell has one too.", "In our tests against measurement (in arXiv:1505.05245 and arXiv:2007.11150), r²SCAN put the d states of Zn and Cd 1.6 to 3.2 eV too high.", "Energies are from the valence-band top, and states are counted down to −17 eV. A shell may have gaps between its marks, so its centre is a mean and needn't be a level. Weight in a distant band can pull a mark far out, and the centre too.", "The shares of the highest filled and the lowest empty state are means over any states that are degenerate with them. Those within 0.3 eV can differ, since a flatter band nearby can outweigh that state.", "The empty d shell of Sr is projected on for the shares, and not for the counts.", "The d shell of Sr is wide enough to take in part of the neighbours' states, so its weight in the filled states can be too high.", "These states are calculated without spin–orbit coupling, which would split Bi 6p, and could mix or swap the make-up of the band edges.", "The remaining notes are on the crystal's structure and ground state.", "Without spin–orbit coupling, the gap in r²SCAN+rVV10 of a compound of Pb, Bi or Po can be far wider than the real one, as it is in PbTe and Bi₂Te₃.", "With spin–orbit coupling a gap in r²SCAN+rVV10 is usually too narrow, so it needn't be nearer the real one than the gap without."], "caution": "Some of these results are doubtful; see the notes after them.", "structure": {"cell": {"a": 5.033, "b": 10.001, "c": 8.319}, "sites": [["K", "2a", 0, 0.1631, 0], ["K", "2b", 0.5, 0.0756, 0.3155], ["Sr", "2a", 0, 0.4559, 0.347], ["Cd", "2b", 0.5, 0.3239, 0.6921], ["Bi", "2a", 0, 0.1821, 0.59], ["Bi", "2b", 0.5, 0.3882, 0.0629]], "relaxed_in": "r²SCAN+rVV10", "starting_structure": "a calculated one, made by putting other elements into a structure from the Materials Project or the Crystallography Open Database and relaxing it with the learned potential PET-OMat"}, "values": {"filled_shells": {"K 3p": {"electrons_per_atom": 6.0, "centre_eV": -15.16, "lower_mark_eV": -15.4, "upper_mark_eV": -14.9}, "Cd 4d": {"electrons_per_atom": 10.0, "centre_eV": -8.76, "lower_mark_eV": -9.0, "upper_mark_eV": -8.6}, "Bi 6s": {"electrons_per_atom": 1.8, "centre_eV": -10.22, "lower_mark_eV": -10.4, "upper_mark_eV": -8.3}, "Bi 6p": {"electrons_per_atom": 4.7, "centre_eV": -1.4, "lower_mark_eV": -3.2, "upper_mark_eV": -0.6}}, "shares_within_0.3_eV_of_the_valence_band_top_percent": {"Bi 6p": 88, "Sr 4d": 6, "Cd 4d": 1, "the rest": 5}, "shares_within_0.3_eV_of_the_conduction_band_bottom_percent": {"Bi 6p": 26, "Bi 6s": 17, "Sr 4d": 5, "the rest": 52}, "shares_of_the_highest_filled_state_percent": {"Bi 6p": 89, "Sr 4d": 5, "Cd 4d": 1, "Bi 6s": 1, "the rest": 4}, "shares_of_the_lowest_empty_state_percent": {"Bi 6s": 21, "Bi 6p": 17, "Sr 4d": 3, "the rest": 59}}, "ground_state": {"method": "r²SCAN+rVV10", "program": "our DFT code", "energy_above_hull_meV_per_atom": 0, "magnetic_order": "none"}, "notes_on_the_results": {"notes": ["The highest energy at which K 3p holds most of the states is −14.90 eV, and the next band begins 4.25 eV above that.", "At the conduction-band bottom the band is so light that few k-points lie near it, so the shares within 0.3 eV of it may be off by 10 points.", "The rest of the states lies in shells that aren't named, such as most elements' outer s, or in no orbital, as between the atoms. At the conduction-band bottom it is so large that the named shells are a poor description. Most metals' empty p shells aren't projected on, so their neighbours' counts and shares take in part of that weight."]}, "run_times": {"this_property": ["Our DFT code, r²SCAN+rVV10 single point with density of states, 2 runs (12 atoms, 72 k-points, 462-point k-mesh for the density of states): 39 to 41 s each on 16 vCPUs (AMD EPYC).", "Of these, the runs added for the analysis of the shells (methods run: r²SCAN+rVV10) used 11 vCPU-minutes.", "Of these, the runs added for the analysis of the band edges (methods run: r²SCAN+rVV10) used 10 vCPU-minutes.", "A calculation may also rest on runs that weren't added for it."]}}